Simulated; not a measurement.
{"formula": "CuV5O12", "space_group": "C2", "property": "relaxed structure and formation energy", "method": {"name": "r²SCAN+U (U = 1 eV on V)", "program": "dft", "known_error": "On oxides and halides with a U in our tests, it missed measured formation enthalpies by 0.03 eV per atom and volumes by 1% on average. Its competing phases and elements may have used any of our builds. Put on one zero, their energies agreed within 0.13 meV per atom in nine of ten, but about one magnetic run in fifty ended in another state."}, "notes": ["A learned potential took the relaxation's first steps, and DFT finished it. No distortion of lower symmetry was looked for, except any that an order of spins or orbitals brings, so the crystal may be unstable against one.", "The hull is built from a list of measured and predicted phases of these elements, in the same method. Most of those were relaxed by a learned potential and then loosely by DFT, which in a few left the potential's cell as it was.", "The energies of the metals with a U, and of O₂, F₂ and Cl₂, each have a shift that is fitted to measured formation enthalpies.", "A label such as V1 counts that element's sites, in the structure's order.", "The formation energy is relative to fcc Cu, V's fitted energy and O₂'s fitted energy.", "r²SCAN binds monovalent Cu in oxides too weakly against divalent Cu and the metal, by about 0.1 eV for each Cu atom in our test against measurement. So it makes Cu₂O unstable against CuO and Cu, though the real one is stable.", "In our tests on oxides, the gap in r²SCAN with a U missed measured ones by 0.5 eV on average, and was about as often too wide as too narrow.", "r²SCAN+U can choose the wrong magnetic order, or give one to a crystal that really has none."], "caution": "Some of these results are doubtful; see the notes after them.", "structure": {"cell": {"a": 9.858, "b": 8.831, "c": 5.806, "beta": 109.63}, "sites": [["Cu", "2a", 0, 0.9966, 0], ["V", "2b", 0, 0.8258, 0.5], ["V", "4c", 0.1978, 0.4965, 0.4838], ["V", "4c", 0.2063, 0.3143, 0.9979], ["O", "4c", 0.1119, 0.8308, 0.8728], ["O", "4c", 0.121, 0.9877, 0.4283], ["O", "4c", 0.1305, 0.4122, 0.1954], ["O", "4c", 0.1357, 0.6752, 0.4658], ["O", "4c", 0.1457, 0.3914, 0.6949], ["O", "4c", 0.1551, 0.1371, 0.987]], "relaxed_in": "r²SCAN+U (U = 1 eV on V)", "before_relaxation": {"source": "a calculated one from the Materials Project", "space_group": "C2", "cell": {"a": 10.076, "b": 9.045, "c": 11.843, "beta": 109.95}, "sites": [["Cu", "4c", 0.0033, 0, 0.253], ["V", "2a", 0, 0.8258, 0], ["V", "2b", 0, 0.8243, 0.5], ["V", "4c", 0.1979, 0.4945, 0.4935], ["V", "4c", 0.1984, 0.4959, 0.9931], ["V", "4c", 0.2052, 0.314, 0.7498], ["V", "4c", 0.2072, 0.3157, 0.2505], ["O", "4c", 0.1097, 0.8312, 0.6814], ["O", "4c", 0.1127, 0.8324, 0.1864], ["O", "4c", 0.1204, 0.9857, 0.9627], ["O", "4c", 0.1211, 0.9867, 0.4595], ["O", "4c", 0.1314, 0.4119, 0.8488], ["O", "4c", 0.1315, 0.4121, 0.3478], ["O", "4c", 0.1356, 0.673, 0.9836], ["O", "4c", 0.1381, 0.6721, 0.4849], ["O", "4c", 0.1449, 0.3904, 0.599], ["O", "4c", 0.1477, 0.3917, 0.0992], ["O", "4c", 0.1525, 0.1377, 0.7449], ["O", "4c", 0.1541, 0.1399, 0.2431]]}}, "values": {"formation_energy_eV_per_atom": -2.208, "energy_above_hull_meV_per_atom": 23, "band_gap_eV": 0.21, "gap_is_direct": false, "least_direct_gap_eV": 0.24, "density_g_per_cm3": 3.56, "volume_Å3_per_atom": 13.22, "magnetic_order": "ferromagnetic", "kind_of_order_is_decided_in_this_method": true, "net_moment_μB_per_formula_unit": 2.0, "dimensions_of_bonding": 3, "is_polar": true, "nearest_neighbours_Å": {"V–O": 1.64, "Cu–O": 1.99}, "neighbours": {"Cu": "6 O (2 at 1.99, 2 at 2.11 and 2 at 2.37 Å) [CuO₆ octahedron, uneven bonds, angles 75 to 103°]", "V1": "6 O (2 at 1.94, 2 at 1.99 and 2 at 2.07 Å) [VO₆ octahedron, angles 85 to 94°]", "V2 and V3": "4 O at 1.64 to 1.79 Å [VO₄ tetrahedron, angles 106 to 113°]", "O1": "2 V at 1.70 and 2.07 Å and 1 Cu at 2.11 Å", "O2": "2 V at 1.69 and 1.99 Å (128° apart) and 1 Cu at 2.37 Å", "O3 and O5": "2 V at 1.75 to 1.79 Å (136 to 144° apart)", "O4": "2 V at 1.68 and 1.94 Å (152° apart)", "O6": "1 V at 1.64 Å and 1 Cu at 1.99 Å (V–O–Cu 146°)"}, "shortest_distances_of_other_pairs_Å": {"Cu–V": 3.27, "V–V": 3.27}, "lowest_mixture_of_other_formulas": [{"formula": "VO2", "space_group": "P2_1/c", "share_of_atoms": 0.5, "formation_energy_eV_per_atom": -2.465, "structure_is_from": "our own calculations"}, {"formula": "CuV2O6", "space_group": "P-1", "share_of_atoms": 0.5, "formation_energy_eV_per_atom": -1.997, "structure_is_from": "the Materials Project"}], "energy_above_that_mixture_meV_per_atom": 23}, "notes_on_the_results": {"notes": ["The crystal's relaxation began in space group C2 with 36 atoms in the primitive cell, and ended within 0.03 Å of a smaller cell in that group.", "Through its 6 O, Cu shares edges with 2 V, and corners with 6 V. Through its 6 O, V1 shares edges with 2 Cu, and corners with 6 V (V–O–V 125 to 152°). Through its 4 O, V2 shares corners with 1 Cu and 4 V (V–O–V 128 to 152°). Through its 4 O, V3 shares corners with 2 Cu and 3 V (V–O–V 125 to 144°).", "No other structure of this formula was found to lie lower.", "Occupations of the d shells' natural orbitals, out of 1 for each spin, with U = 1 eV on V: V1, majority 0.94 × 2, 0.27, 0.21, 0.15 and minority 0.23, 0.19, 0.11, 0.07 × 2; V2, majority 0.37, 0.36, 0.34, 0.31, 0.29 and minority 0.35, 0.33, 0.31, 0.28 × 2; V3, majority 0.37, 0.36, 0.34, 0.32, 0.27 and minority 0.36, 0.34, 0.32, 0.29, 0.25.", "The electrons with a U may settle in several states, and this is the lowest that a search found in this cell.", "The band gap is indirect, from the zone-boundary point k = (1, 0, −0.5) to the zone-boundary point k = (1, 0, 0). Both edges of the gap belong to the majority spin. The least direct gap within one spin lies at the zone-boundary point k = (1, 0, 0). Here k is in the reciprocal axes of the conventional cell."]}, "run_times": {"relaxation_and_ground_state": ["The learned potential PET-OMat, first guess at the structure, which DFT may not use (36 atoms): 12 s on 4 vCPUs (Intel Xeon).", "r²SCAN+U single point, 20 runs: from 12 s (36 atoms, 18 k-points, spin-polarised, light settings) to 5.7 min (36 atoms, 128 k-points, spin-polarised) on 16 vCPUs, summing to 39 min.", "r²SCAN+U search for the lowest filling of the orbitals (36 atoms, 9 k-points, spin-polarised, light settings): 7.7 min on 4 vCPUs (AMD EPYC).", "r²SCAN+U search for the lowest filling of the orbitals (36 atoms, 9 k-points, spin-polarised, light settings): 67 s on 16 vCPUs (AMD EPYC).", "r²SCAN+U relaxation, 8 runs: from 1.9 min (36 atoms, 48 k-points, 10 steps) to 15 min (36 atoms, 48 k-points, spin-polarised, 19 steps) on 16 vCPUs (AMD EPYC), summing to 55 min.", "r²SCAN+U relaxation (72 atoms, 60 k-points, spin-polarised, 2 steps): 8.2 min on 32 vCPUs (AMD EPYC).", "r²SCAN+U single point with band energies, 2 runs (18 atoms, 175 k-points, spin-polarised): 39 s (bands at 30 k-points) and 83 s (bands at 297 k-points) on 16 vCPUs (AMD EPYC).", "Together these used 31 vCPU-hours."]}}